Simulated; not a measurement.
{"formula": "Ni2CrSe6", "space_group": "C2/m", "property": "Bader charges", "method": {"name": "r²SCAN+rVV10, with Bader's analysis of the density", "program": "our DFT code", "known_error": "In our tests on over 100 crystals, our DFT code's and VASP's mean charges of an element differed by 0.01 e in the median, and by about 0.3 e at most, in perchlorates, where our DFT code's match a calculation with all the electrons."}, "notes": ["Sites are numbered by element in the order of the structure's list, and are given only where an element's atoms differ by 0.05 e or more.", "A Bader charge is not an oxidation state: in a salt it's usually smaller, and in an alloy it also counts how the atoms share the space.", "Our own script averages the atoms' charges, and gives any maximum of the density on a bond between two like atoms of a non-metal or metalloid to those atoms.", "Electrons between the atoms, as in an electride, count as an atom's unless the density has a maximum there.", "The remaining notes are on the crystal's structure and ground state.", "Without a U, r²SCAN+rVV10 can turn an insulating sulfide or selenide with moments into a metal, as r²SCAN did GaV₄S₈ in our tests, though most such metals had no gap in HSE06 either.", "r²SCAN+rVV10 can give a metal moments that are too large, or that the real one lacks, and can choose the wrong order."], "caution": "The crystal's structure or ground state is in some doubt; see the notes after the results.", "values": {"mean_charges_e": {"Ni": 0.49, "Cr": 1.21, "Se": -0.37}, "charges_of_unlike_sites_e": {"Se1": -0.18, "Se2": -0.39, "Se3": -0.53}, "mean_basin_volumes_Å3": {"Ni": 10.2, "Cr": 10.2, "Se": 24.7}}, "structure": {"cell": {"a": 11.402, "b": 3.51, "c": 11.39, "beta": 128.36}, "sites": [["Ni", "4i", 0.3325, 0, 0.6661], ["Cr", "2a", 0, 0, 0], ["Se", "4i", 0.1014, 0, 0.4212], ["Se", "4i", 0.2464, 0, 0.2555], ["Se", "4i", 0.4233, 0, 0.0955]], "relaxed_in": "r²SCAN+rVV10", "starting_structure": "a calculated one from the Alexandria database"}, "ground_state": {"method": "r²SCAN+rVV10", "program": "our DFT code", "energy_above_hull_meV_per_atom": 39, "magnetic_order": "ferromagnetic", "kind_of_order_is_decided_in_this_method": false}, "notes_on_the_results": {"notes": ["The remaining notes are on the crystal's structure and ground state.", "The magnetic order is undecided, since the lowest states are too close to rank with confidence."]}, "run_times": {"this_property": ["Our DFT code, r²SCAN+rVV10 single point with Bader charges (9 atoms, 960 k-points, spin-polarised): 2.1 min on 16 vCPUs (AMD EPYC)."]}}